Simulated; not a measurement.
{"formula": "Sr5Cd2Sb5F", "space_group": "Cmcm", "property": "surface energy and work function", "of": {"face": "(0 0 1)", "terminations": ["half a plane of Sr, with Cd at 0.50 Å beneath it as cut", "half a plane of Sr, with Sb at 0.51 Å beneath it as cut"]}, "method": {"name": "r²SCAN+rVV10 on a slab", "program": "dft", "known_error": "In our r²SCAN tests, work functions were 0.2 eV too low on average and up to 0.7 (37 faces of 16 crystals), and five elements' mean surface energies within 21% of measurement; compounds' are untested."}, "notes": ["The surface stress is rough: in our test on one face of a metal, it went from 0.8 to 1.9 N/m with the mesh and the thickness.", "The cut leaves half of one plane on each side, and a face that ends in a whole plane can have very different values.", "The cut breaks 10.4 Sr–Sb (3.30 to 3.58 Å), 3.8 Cd–Sb (2.94 to 2.99 Å), 3.8 Sr–Cd (3.48 Å) and 0.9 Sr–F (2.51 Å) bonds per nm², for the two new faces together.", "The slab's two sides differ, so its energy and stress are their means, and any pair of numbers is in the order of the terminations.", "The slab is bare and stoichiometric. A learned potential (PET-OMat) chose its cut and starting positions, from which r²SCAN+rVV10 relaxed it, with its middle held. A reconstruction may have been missed, and no other thickness was tried.", "The values leave out spin–orbit coupling."], "caution": "Some of these results are doubtful; see the notes after them.", "values": {"mean_surface_energy_J_per_m2": 0.86, "work_function_eV": [2.83, 3.44], "mean_tensile_surface_stress_averaged_over_directions_N_per_m": 0.3, "outer_atoms_move_out_from_slab_middle_A": [{"Sr": -0.15}, {"Sr": -0.28}]}, "structure": {"cell": {"a": 4.753, "b": 22.161, "c": 14.777}, "sites": [["Sr", "4a", 0, 0, 0], ["Sr", "4c", 0, 0.0976, 0.25], ["Sr", "4c", 0, 0.8988, 0.25], ["Sr", "8f", 0, 0.2716, 0.12], ["Cd", "8f", 0, 0.3686, 0.586], ["Sb", "4c", 0, 0.7068, 0.25], ["Sb", "8f", 0, 0.1494, 0.5189], ["Sb", "8f", 0, 0.4954, 0.6546], ["F", "4c", 0, 0.3444, 0.25]], "relaxed_in": "r²SCAN+rVV10", "starting_structure": "a measured one from the Crystallography Open Database", "slab": {"atoms": 52, "thickness_A": 14.8, "surface_cell": {"a": 9.51, "b": 11.33, "gamma": 77.9}}}, "ground_state": {"method": "r²SCAN+rVV10", "program": "dft", "energy_above_hull_meV_per_atom": 0, "magnetic_order": "none"}, "notes_on_the_results": {"notes": ["Relaxing forms new Cd–Sb bonds of 2.84 Å in place of severed ones.", "It moves Cd atoms by up to 2.2 Å, so the values are of a face that has rearranged, and may no longer end as it was cut.", "Another cut of this face gives 0.9 J/m², as the mean of its two sides.", "Another cut of this face gives 0.92 J/m², as the mean of its two sides.", "The remaining notes are on the crystal's structure and ground state.", "The ground state's bands, in r²SCAN+rVV10, touch or overlap only slightly, and that functional can close a real gap."]}, "run_times": {"this_property": ["The learned potential PET-OMat, first guess at the structure, which DFT may not use (26 atoms): 12 s on 4 vCPUs (AMD EPYC).", "The learned potential PET-OMat, screening and relaxations of candidate slabs, 4 runs: from 9 s (at most 112 atoms) to 9.4 min (at most 112 atoms, 13 faces) on 16 vCPUs (AMD EPYC), summing to 12 min.", "r²SCAN+rVV10 relaxation in a fixed cell, 6 runs (cell with vacuum): from 63 s (26 atoms, 24 k-points, 5 steps) to 8.6 min (52 atoms, 16 k-points, 10 steps) on 16 vCPUs (Intel Xeon), summing to 29 min.", "r²SCAN+rVV10 single point, 11 runs: from 86 s (26 atoms, 48 k-points, cell with vacuum) to 8.4 min (26 atoms, 336 k-points) on 16 vCPUs (Intel Xeon), summing to 41 min.", "Together these used 22 vCPU-hours.", "These runs were for 6 cuts of its faces together."]}}